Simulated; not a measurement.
{"formula": "Sr2Au2Al3", "space_group": "C2/m", "property": "optical response and colour of a metal", "method": {"name": "r²SCAN", "program": "dft", "known_error": "In our tests on 21 metals, its reflectance near 633 nm missed the measured one by 4 percentage points in the median, but by 19 to 28 in copper, TiN and AuAl₂, and in an earlier test by 38 in VN."}, "notes": ["The spectrum is that of independent particles, without local fields or spin–orbit coupling. The free electrons' damping isn't calculated, but taken as 0.1 eV. The transitions between bands are smeared by 0.1 eV, and their lifetimes, which would smooth peaks and dips, are left out.", "A reflectance is a flat surface's at normal incidence, and the colour is that of its mirror reflection in daylight. They and ε are means over polarisations. The film is free-standing and has that mean ε, and the sunlight is AM1.5G. The sphere is far smaller than the wavelength, and a value for a range is a mean over photon energy.", "r²SCAN puts the filled d bands of Au too high, so any transitions from them begin too low, in a true metal by some tenths of an eV.", "The lowest plasmon is taken as the first energy at which ε₁ rises through zero with an ε₂ under 2, or under 5 if that zero is sharp. The strongest peak of energy loss can lie far higher. Over 8 eV ε₁ often grazes zero, so the plasmon can be many eV wide, and another zero could have counted. Its energy hasn't been tested against measurement."], "structure": {"cell": {"a": 11.692, "b": 4.303, "c": 7.638, "beta": 121.58}, "sites": [["Sr", "4i", 0.3656, 0, 0.2335], ["Au", "4i", 0.3622, 0, 0.787], ["Al", "2a", 0, 0, 0], ["Al", "4i", 0.1486, 0, 0.4281]], "relaxed_in": "r²SCAN", "starting_structure": "a calculated one from the Alexandria database"}, "values": {"unscreened_plasma_energy_of_free_electrons_eV": 4.33, "least_unscreened_plasma_energy_over_polarisations_eV": 3.39, "polarisation_of_plasmon_and_onset": "in the direction in which the crystal conducts best", "lowest_plasmon_eV": 12.06, "interband_onset_eV": null, "reflectance_percent": {"450 nm": 53, "550 nm": 53, "633 nm": 57, "650 nm": 57}, "permittivity_at_633_nm": {"ε1": -5.4, "ε2": 17}, "interband_ε2": {"0.5 eV": 49, "0.75 eV": 33, "1 eV": 27, "1.25 eV": 22, "1.5 eV": 23, "2 eV": 16, "3 eV": 9.8, "5 eV": 4.3}, "plasmonic_quality_−ε1/ε2_at_633_nm": 0.32, "colour_CIELAB": {"L*": 78, "a*": 4, "b*": 1, "C*": 4}, "sunlight_absorbed_by_an_opaque_piece_percent": 41, "daylight_through_a_10_nm_film_percent": 29, "width_of_hyperbolic_range_eV": 0.0, "absorption_of_a_small_sphere_in_water_um2_per_um3": {"400 to 700 nm": 19, "700 to 1350 nm": 6.1}, "mean_interband_ε2_from_800_to_2500_nm": 29}, "ground_state": {"method": "r²SCAN", "program": "dft", "energy_above_hull_meV_per_atom": 66, "magnetic_order": "none"}, "notes_on_the_results": {"notes": ["The free electrons' plasma energy is 4.33 eV (4.8 along b, 4.6 at 60° from a and 3.4 at 28° from c). The plasmon is given for light polarised in the direction in which the crystal conducts best. With the transitions between bands, the lowest plasmon lies at 12.06 eV, where that polarisation's ε₁ rises through zero and ε₂, with the free electrons' part, is 0.85.", "For light polarised in the direction in which the crystal conducts best, the ε₂ of the transitions between bands is already over 1 at 0.3 eV, the lowest energy that is looked at, so no onset is given. A clear window, in which it stays under 1 just above the plasmon, is looked for only where the plasmon lies under 5 eV.", "At 633 nm, by axis, ε is −9.7 + 21i at 52° from c, −5.2 + 17i along b and −1.3 + 13i at 21° from a. Depending on the polarisation, the reflectance runs from 49 to 65%, a contrast of 15 points by the unrounded values.", "The absorption of a small sphere of it in water has no strong, clear peak between 0.5 and 5 eV, but rises to 115 μm² per μm³ by 5 eV. The sphere's plasmon needs ε₁ near −3.5 and a small ε₂.", "From 3.09 eV to 4.81 eV, ε₁ is negative for one polarisation and positive for another, and that is the widest of several such stretches. But to count as hyperbolic it has to be larger in size than ε₂ in both, and no such range is 0.05 eV wide. Within that stretch it comes nearest at 3.64 eV, where ε is −6.1 + 6.5i at 50° from c and 1.1 + 6.6i at 18° from a."]}, "run_times": {"this_property": ["r²SCAN single point with independent-particle optics (7 atoms, 400 k-points, 200-point k-mesh for the optics, 92 bands, k·p interpolation between the k-points): 2.1 min on 4 vCPUs (AMD EPYC)."]}}